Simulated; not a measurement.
{"formula": "BaCoF4", "space_group": "Cmc2_1", "property": "relaxed structure and ground state", "method": {"name": "r²SCAN+rVV10", "program": "dft", "in_general": "The crystal is relaxed with density functional theory in a plane-wave PAW code, using r²SCAN+rVV10, with spin. That is r²SCAN, a meta-GGA functional, with the nonlocal rVV10 term for dispersion forces. DFT starts from a learned potential's guess (PET-MAD or PET-OMat) where that lies near the starting structure, and from the starting structure too where the guess goes far. A few collinear magnetic orders are tried wherever a moment survives, and the relaxation keeps the starting symmetry unless such an order lowers it. All this is at 0 K, for perfectly ordered crystals, without zero-point energy, spin–orbit coupling or a Hubbard U."}, "structure": {"cell": {"a": 4.201, "b": 14.301, "c": 5.789}, "sites": [["Ba", "4a", 0, 0.1432, 0], ["Co", "4a", 0, 0.4095, 0.0368], ["F", "4a", 0, 0.0783, 0.5404], ["F", "4a", 0, 0.2989, 0.2438], ["F", "4a", 0, 0.3292, 0.7614], ["F", "4a", 0, 0.474, 0.3499]], "relaxed_in": "r²SCAN+rVV10", "starting_structure": "a measured one from the Crystallography Open Database", "before_relaxation": {"space_group": "Cmc2_1", "cell": {"a": 4.217, "b": 14.657, "c": 5.866}, "sites": [["Ba", "4a", 0, 0.1476, 0], ["Co", "4a", 0, 0.4129, 0.0395], ["F", "4a", 0, 0.0796, 0.5461], ["F", "4a", 0, 0.3004, 0.2392], ["F", "4a", 0, 0.3332, 0.7642], ["F", "4a", 0, 0.4716, 0.3604]]}}, "values": {"volume_Å3_per_atom": 14.49, "density_g_per_cm3": 5.2, "formation_energy_eV_per_atom": -3.262, "cohesive_energy_eV_per_atom": 5.06, "band_gap_eV": 1.88, "least_direct_gap_eV": 1.88, "magnetic_order": "antiferromagnetic", "net_spin_moment_μB_per_formula_unit": 0.0, "largest_atomic_spin_moment_μB": 2.56}, "measured": ["Measured at an unlisted temperature: a = 4.217 Å, b = 14.657 Å and c = 5.866 Å (Kim et al., Journal of the American Chemical Society, 2010; COD 4103704). The relaxed volume is 4.1% smaller. In the measured cell, the relaxed fractional coordinates put every atom within 0.07 Å of its measured place."], "notes_on_the_results": {"notes": ["Relaxed BaCoF₄: space group Cmc2_1, 12 atoms in the primitive cell, 14.49 Å³ per atom, 5.20 g/cm³", "Neighbours: Ba has 11 F at 2.62 to 3.26 Å [2 more F at 3.79 Å]. Co has 6 F at 1.97 to 2.11 Å [CoF₆ octahedron, angles 80 to 96°]. F1 has 2 Co at 2.11 Å (170° apart) and 3 Ba (1 at 2.82, 1 at 3.18 and 1 at 3.26 Å). F2 has 1 Co at 1.99 Å and 3 Ba (1 at 2.64 and 2 at 2.70 Å). F3 has 1 Co at 1.97 Å and 3 Ba (2 at 2.62 and 1 at 3.00 Å). F4 has 2 Co at 1.99 and 2.03 Å (150° apart) and 2 Ba at 2.82 Å. The shortest Ba–Co distance is 3.49 Å and Co–Co 3.88 Å.", "Formation energy: −3.262 eV per atom, from bcc Ba (space group Im-3m), ferromagnetic fcc Co (space group Fm-3m, lower in r²SCAN+rVV10 than its usual form) and F₂ molecules.", "Magnetism: antiferromagnetic, with no net moment. Spins are opposed in all of the Co–Co pairs at 3.88 Å and in all at 4.20 Å. The spins form alternating (112) layers, 2.4 Å apart. The pairs that F bridges at over 140° are Co–F–Co at 3.88 Å (150°) and 4.20 Å (170°), all opposed. The moments within atomic spheres, whose radii are about 0.4 of each atom's shortest bond and so grow with it, are Co ±2.56, F2 ±0.04, F3 ±0.04 μB.", "This is the lowest state found from ten collinear starts. On the structure relaxed from parallel spins, rougher runs with fewer k-points give the states these energies in meV per Co, by the share of Co–Co pairs that are opposed: this order (all at 3.89 Å, all at 4.19 Å, half at 5.81 Å and none at 5.84 Å), −31; half at 3.89 Å, all at 4.19 Å, half at 5.81 Å and all at 5.84 Å, −26; none at 3.89 Å, all at 4.19 Å, half at 5.81 Å and none at 5.84 Å, −21; all at 3.89 Å, none at 4.19 Å, none at 5.81 Å and none at 5.84 Å, −11.4; parallel, 0. With each relaxed and with the full k-points, this state lies 45 meV per Co below parallel spins. The list leaves out further states, from −11.3 up.", "This order strains the crystal by up to 0.3% and shifts atoms by up to 0.02 Å, which is averaged out in the structure above.", "Band gap (r²SCAN+rVV10): 1.88 eV, direct. That is in the zone of the magnetic cell, which is twice as large as the crystal's primitive cell and folds its bands."]}, "run_times": {"this_calculation": ["r²SCAN+rVV10 single point, 8 runs: from 7 s (12 atoms, 36 k-points, light settings) to 15 s (24 atoms, 18 k-points, spin-polarised, light settings) on 4 vCPUs (Intel Xeon), summing to 92 s.", "r²SCAN+rVV10 single point, 8 runs (spin-polarised): from 6 s (24 atoms, 24 k-points, light settings) to 34 s (24 atoms, 120 k-points) on 16 vCPUs, summing to 1.7 min.", "r²SCAN+rVV10 relaxation, 2 runs (spin-polarised): 12 s (12 atoms, 48 k-points, 6 steps) and 20 s (24 atoms, 24 k-points, 8 steps) on 16 vCPUs.", "r²SCAN+rVV10 single point with band energies, 2 runs (24 atoms, 120 k-points, spin-polarised): 46 s (bands at 30 k-points) and 2.4 min (bands at 85 k-points) on 16 vCPUs (AMD EPYC).", "Together these used 91 vCPU-minutes."]}}